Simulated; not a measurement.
{"title": "HF breaking the Si–N back bond of (*N)₃SiF, with NH₃ as the proton's relay, on amorphous Si₃N₄ with 4.3 NH₂ and 4.3 NH per nm², at site 3", "sort": "cleavage of a back bond", "process": "chemical etching, by neutral molecules or atoms in a vacuum, with no ions, light or solvent", "equation": "(*N)₃SiF + HF(g) + NH₃(g) → (*N)₂SiF₂ + *NH + NH₃(g)", "notation": "A star marks an atom that is bound to the rest of the solid, a dot a dangling bond, and (g) one molecule or atom in the gas.", "surface": "amorphous Si₃N₄ with 4.3 NH₂ and 4.3 NH per nm². On the reacting Si atom, F took the place of NH₂. The values are those of this slab's site 3 alone, and a glass's other sites can differ widely, even with the same formula.", "molecules": ["HF, hydrogen fluoride", "NH₃, ammonia"], "series": [{"series": "A molecule breaks one of a surface atom's bonds (the etchant: HF; the surface: amorphous Si₃N₄ with 4.3 NH₂ and 4.3 NH per nm²; the site: 3; the bond: to *N (a back bond); the atom's end groups: F; the atom's bonds to the solid: 3)", "what_changes": "the proton's relay", "here": "NH₃"}, {"series": "A molecule breaks one of a surface atom's bonds (the etchant: HF; the proton's relay: NH₃; the surface: amorphous Si₃N₄ with 4.3 NH₂ and 4.3 NH per nm²; the site: 3; the bond: to *N (a back bond); the atom's bonds to the solid: 3)", "what_changes": "the atom's end groups", "here": "F"}, {"series": "A molecule breaks one of a surface atom's bonds (the etchant: HF; the proton's relay: NH₃; the atom's end groups: F; the atom's bonds to the solid: 3; the kind of bond: one to the solid)", "what_changes": "the surface and its site, and where an atom has unlike bonds the one that breaks", "here": "amorphous Si₃N₄ with 4.3 NH₂ and 4.3 NH per nm²; site 3; (*N)₃SiF; bond to *N (a back bond)"}, {"series": "A molecule breaks one of a surface atom's bonds (the etchant: HF; the proton's relay: NH₃; the surface: amorphous Si₃N₄ with 4.3 NH₂ and 4.3 NH per nm²; the site: 3; the atom's end groups at first: F; the kind of bond: one to the solid; the earlier steps' gas: HF)", "what_changes": "the number of earlier steps on that atom", "here": "0, (*N)₃SiF, bond to *N (a back bond)"}], "method": {"slab": "The slab was cut from a glass that learned NEP potentials quenched from the melt, and that r²SCAN+rVV10 relaxed to zero stress. Its lower part is held, and the cut bonds there are capped with H. The learned PET-MAD-S 1.6 annealed both the glass and the slab's top, and r²SCAN+rVV10 then chose among several forms. For this record DFT relaxed all but the 39 held atoms of the slab's 103 (Si₃₁N₄₅H₂₆F), in a periodic cell of 10.73 by 10.87 Å at 87° (1.16 nm²) that is 25 Å high. The cell's sides and the held atoms' places were set beforehand, with our DFT code, another plane-wave PAW code.", "dft": "Plane-wave PAW DFT in VASP 6.6.1, with a cutoff of 500 eV, the Γ point alone, Gaussian smearing of 0.01 eV and a dipole correction. Each gas is one molecule in a box, at the same cutoff. The PAW datasets are VASP's F_GW_new, H_GW, N_GW_new and Si, whose projectors are applied in real space on slabs. Structures were converged on r²SCAN+rVV10's own forces, to 0.03 eV/Å unless a doubt says otherwise, by our optimiser, in which a learned potential only chooses the next point. Each energy is then a single point from a fresh start, with its total moment held at a whole number. Where a closed shell on a slab had orbitals that polarise easily, or a narrow gap, a start with opposed moments was tried too, and a triplet if that won, if the gap was narrow or, in r²SCAN+rVV10, if one atom had filled and empty levels close together. A molecule with a small gap was tried at other total moments. Other methods began from r²SCAN+rVV10's moments, and on a slab kept an open shell's total. The lowest state is given, and that search can miss a lower one. The values in HSE06-D3(BJ), rev-vdW-DF2 and RPBE are such single points on r²SCAN+rVV10's structures, and not those methods' own minima or saddles. RPBE has no dispersion term, so can put a state that dispersion binds, as it does a large adsorbed molecule, far too high. Short launches in RPBE start each run, seed its spins, and print the charges of r²SCAN+rVV10's orbitals, which they then hold still. Their energies and forces, of which VASP can warn, aren't used. HSE06's exact exchange is on VASP's coarser grid (PRECFOCK = Fast), which by an estimate puts about 1% of such cases off by 0.02 to 0.05 eV, or over 10% of a small value.", "search": "Paths were searched with the potential PET-MAD (PET-MAD-S 1.6, learned from r²SCAN without spin), with D3(BJ) added. From 3 choices of reacting atoms it relaxed 156 poses with the bonds half made, tried to climb from 7 of them to saddles, and drove the bonds from 16 other starts, and found 7 paths, repeats included. 4 of the lowest paths were then tried in DFT. The record gives one that runs downhill from the gas if there is one, and otherwise the lowest, preferring those without side reactions. Each saddle has a negative curvature in DFT, and was followed down on both sides. A lower path, or another reaction altogether, may exist. Any barrier between the gas and the path's start wasn't searched for in DFT. Beside those counts, a second search from 27 new starts, with another learned potential, offered DFT two further paths. The path that is given came from it. The lowest product was also sought by a second search, from new starts. Adsorbed forms were then sought again, by 350 relaxations on PET-MAD, this time also keeping those in which a proton passes to a base. Some began on the nearby NH₂ groups, which was only tried for hydrogen halides. DFT relaxed 3 of the new forms.", "zero_point_terms": "They are harmonic, from the vibrations of 13 atoms at and around the reacting bonds, with all the others held. DFT's are from central differences of 0.03 Å, which soften the turning of an X–H, so that a free H₂'s or HF's reads up to about 200i cm⁻¹. "}, "known_errors": ["Where 17 saddles from the same search were set against experiments, mostly for small molecules on silicon and metals, r²SCAN+rVV10's energy from the gas was off by 0.38 eV on average (70% of their mean size), and too low in 16. Against seven measured activation energies of eliminations from silanes, halodisilanes and germanes in the gas, r²SCAN+rVV10 with zero-point terms was off by 0.18 eV on average (8%), and missed our mark on the changes between like reactions (0.28 eV off, or about 100% of their mean size). On those molecules ωB97M-V (7%) and CCSD(T) (5%) met our marks. The highest step of one atom's removal didn't predict the measured activation energies of eight whole etches of Si and SiO₂, and missed our mark. Three of those, all by halogens or their atoms, had a stage for which no path to a stable product was found, and the other five were off by 0.8 eV on average (about 80%). These checks, and any counts of repeated searches, are from calculations in our DFT code, another code. The quickest 26 of 28 steps that were searched afresh in both codes had the same sort of outcome, though in one a search found only a part of the path. Their r²SCAN+rVV10 barriers and other energies differed by a mean 0.018 eV (under 2%), and by at most 0.05 eV but for two reaction energies (0.13 and 0.28 eV), whose searches probably found different products. The other 2 weren't compared.", "In a random 44 steps with a whole barrier, a harder search from another seed moved that by a mean 0.04 eV (3%), and lowered no highest saddle by over 0.05 eV, but in two it found only a barrier 0.3 or 0.5 eV (5 or 48%) higher. Of eight with a partial or stray path, it lowered one by 1.05 eV (75% of those barriers' mean). Of 11 with no barrier, it gave a saddle in one. ", "Energies are electronic ones, extrapolated to no smearing, with no zero-point, thermal or entropy terms and no spin–orbit coupling. They hold for this slab and coverage, and the slab's size wasn't varied for this case.", "A lower adsorbed form may still lie nearby. "], "doubts": ["This is one patch of 1.2 nm² of one glass, whose sites differ from each other and from other patches'. Its top has tetrahedra that share an edge, which may be unusually reactive.", "Some of these results are doubtful; see the notes after them."], "reacting_bonds": {"mechanism_searched": "The reacting Si atom gains F, and the N atom from which it parts gains H. The proton goes by way of NH₃, which takes it and gives up one of its own.", "site_and_mechanism": "by a relay", "bonds_to_form": ["Si63–F104", "N106–H105", "N53–H107"], "bonds_to_break": ["F104–H105", "N106–H107", "Si63–N53"]}, "outcome": "Two saddles were found on the path.", "values": [{"quantity": "barrier", "definition": "The energy of saddle 2 less that of the adsorbed complex. It's the path's largest rise from a minimum to a later saddle. The path itself starts 0.40 eV above the latter, and no barrier between those two was calculated.", "eV": {"r²SCAN+rVV10": 2.11, "HSE06-D3(BJ)": 2.27, "rev-vdW-DF2": 2.23, "RPBE": 2.45}, "agreement": "The slab's 3 methods with dispersion span 0.16 eV, or 8% of r²SCAN+rVV10's value.", "zero_point_term_to_add_eV": {"r²SCAN+rVV10": 0.01}}, {"quantity": "saddle's energy from the gas", "definition": "The energy of saddle 2 less that of the reactants apart. It's negative where the saddle lies below the gas's level.", "eV": {"r²SCAN+rVV10": 0.62, "HSE06-D3(BJ)": 0.84, "rev-vdW-DF2": 0.83, "RPBE": 1.84}, "agreement": "The slab's 3 methods with dispersion agree on the sign, and span 0.22 eV, or 35% of r²SCAN+rVV10's value. RPBE, without dispersion, has the same sign as r²SCAN+rVV10.", "zero_point_term_to_add_eV": {"r²SCAN+rVV10": 0.16}}, {"quantity": "reverse barrier", "definition": "The energy of saddle 2 less that of the path's end. It's the largest such rise on the way back from the path's end.", "eV": {"r²SCAN+rVV10": 2.11, "HSE06-D3(BJ)": 2.13, "rev-vdW-DF2": 2.08, "RPBE": 2.4}, "agreement": "The slab's 3 methods with dispersion span 0.05 eV, or 2% of r²SCAN+rVV10's value.", "zero_point_term_to_add_eV": {"r²SCAN+rVV10": -0.01}}, {"quantity": "adsorption energy", "definition": "The energy of the adsorbed complex less that of the reactants apart. It's negative where the gas binds, before it reacts. Only places near the reacting sites were searched.", "eV": {"r²SCAN+rVV10": -1.49, "HSE06-D3(BJ)": -1.42, "rev-vdW-DF2": -1.39, "RPBE": -0.61}, "agreement": "The slab's 3 methods with dispersion agree on the sign, and span 0.10 eV, or 7% of r²SCAN+rVV10's value. RPBE, without dispersion, has the same sign as r²SCAN+rVV10.", "zero_point_term_to_add_eV": {"r²SCAN+rVV10": 0.15}}, {"quantity": "reaction energy", "definition": "The energy of the products apart less that of the reactants apart. It's negative where the step releases energy. The surface after was relaxed from this path's end, and may not be in its lowest form.", "eV": {"r²SCAN+rVV10": -1.23, "HSE06-D3(BJ)": -1.06, "rev-vdW-DF2": -1.03, "RPBE": -0.6}, "agreement": "The slab's 3 methods with dispersion agree on the sign, and span 0.20 eV, or 16% of r²SCAN+rVV10's value. RPBE, without dispersion, has the same sign as r²SCAN+rVV10.", "zero_point_term_to_add_eV": {"r²SCAN+rVV10": 0.13}}, {"quantity": "reaction energy before anything leaves", "definition": "The energy of the path's end less that of the reactants apart.", "eV": {"r²SCAN+rVV10": -1.49, "HSE06-D3(BJ)": -1.29, "rev-vdW-DF2": -1.25, "RPBE": -0.56}, "agreement": "The slab's 3 methods with dispersion agree on the sign, and span 0.24 eV, or 16% of r²SCAN+rVV10's value. RPBE, without dispersion, has the same sign as r²SCAN+rVV10.", "zero_point_term_to_add_eV": {"r²SCAN+rVV10": 0.18}}, {"quantity": "desorption energy of what leaves", "definition": "The energy of the products apart less that of the path's end. It includes the surface's relaxation afterwards, and no barrier to it was searched for.", "eV": {"r²SCAN+rVV10": 0.26, "HSE06-D3(BJ)": 0.23, "rev-vdW-DF2": 0.22, "RPBE": -0.04}, "agreement": "The slab's 3 methods with dispersion agree on the sign, and span 0.04 eV, or 15% of r²SCAN+rVV10's value. RPBE, without dispersion, has the opposite sign to r²SCAN+rVV10.", "zero_point_term_to_add_eV": {"r²SCAN+rVV10": -0.05}}], "rate_constants": {"about": "log₁₀ of rates in s⁻¹ over one saddle at one site, by harmonic transition-state theory. Each takes its method's energies, and r²SCAN+rVV10's quantum vibrations of the atoms that the zero-point terms cover, with those under 50 cm⁻¹ raised to that. The spread is that of the methods with dispersion. It isn't the whole error, since tunnelling, other paths, anharmonic motion and the other atoms' entropy are left out. None is given where a barrier is too low for the theory, or from a molecule that the method binds by under 3kT. They haven't been checked against measurements, and aren't rates of growth or etching.", "tables": [{"of": "From the adsorbed complex over saddle 2. The molecule can desorb instead, so this doesn't rank gases by how readily they react.", "rates": [{"celsius": 25, "log10_per_second": {"r²SCAN+rVV10": -23.9, "HSE06-D3(BJ)": -26.6, "rev-vdW-DF2": -25.9, "RPBE": -29.6}, "spread_in_decades": 2.7}, {"celsius": 250, "log10_per_second": {"r²SCAN+rVV10": -8.5, "HSE06-D3(BJ)": -10.0, "rev-vdW-DF2": -9.6, "RPBE": -11.7}, "spread_in_decades": 1.5}, {"celsius": 600, "log10_per_second": {"r²SCAN+rVV10": -0.3, "HSE06-D3(BJ)": -1.2, "rev-vdW-DF2": -1.0, "RPBE": -2.2}, "spread_in_decades": 0.9}]}, {"of": "Backwards from the path's end over saddle 2. The molecule can desorb instead, so this doesn't rank gases by how readily they react.", "rates": [{"celsius": 25, "log10_per_second": {"r²SCAN+rVV10": -24.0, "HSE06-D3(BJ)": -24.4, "rev-vdW-DF2": -23.6, "RPBE": null}, "spread_in_decades": 0.8}, {"celsius": 250, "log10_per_second": {"r²SCAN+rVV10": -9.1, "HSE06-D3(BJ)": -9.3, "rev-vdW-DF2": -8.8, "RPBE": null}, "spread_in_decades": 0.5}]}]}, "notes": ["Where two minima follow each other on the path, the saddle between them wasn't located. They can differ in conformation or in bonding.", "A separate search over sites and conformers found no product of this equation alone that lies more than 0.05 eV below this path's."], "states": {"about": "All of these are r²SCAN+rVV10's, unless a key names another method. An atom's number is its place in the cell, and a bonded neighbour is any atom within about 1.3 times the sum of the covalent radii, which at a saddle can be a mere contact. Energies count from the surface before the step, with any arriving gas far away. An imaginary wavenumber is from DFT's curvature along a direction that the optimiser's model gave, so its size is roughly a lower limit. Stiff vibrations are the harmonic ones above 1300 cm⁻¹, of the atoms around the reacting bonds alone. A slab's gap and edges are those of the whole thin slab at its k-points, surface states and underside included, so they aren't the material's own. Where a molecule has no bound empty level, its LUMO is a state of its box. The dipole is the whole cell's, and is positive where its positive end is on top. Bader's charges are from VASP's smooth valence density, in basins that critic2 found, and in tests lay up to 0.23 e from those of our DFT code (about 6% of Si's, and 10% of H's). ", "in_order": [{"state": "the surface before the step", "is": "a minimum", "lengths_Å": {"Si63–N53": 1.74}, "bonded_neighbours_Å": {"N53": "Si63 1.74, Si47 1.75, Si61 1.80", "Si63": "F103 1.61, N53 1.74, N66 1.74, N45 1.75"}, "bader_charges_e": {"N53": -2.3, "Si63": 3.13}, "gap_eV": {"r²SCAN+rVV10": 3.86, "HSE06-D3(BJ)": 4.51}, "band_edges_from_the_vacuum_eV": {"r²SCAN+rVV10": {"highest_filled": -4.72, "lowest_empty": -0.86}, "HSE06-D3(BJ)": {"highest_filled": -5.37, "lowest_empty": -0.86}}, "dipole_e_Å": 0.34}, {"state": "the first arriving gas", "is": "a molecule of HF", "lengths_Å": {"F104–H105": 0.92}, "stiff_vibrations_per_cm": [4055], "bonded_neighbours_Å": {"F104": "H105 0.92", "H105": "F104 0.92"}, "bader_charges_e": {"F104": -0.77, "H105": 0.77}, "homo_lumo_gap_eV": {"r²SCAN+rVV10": 9.72, "HSE06-D3(BJ)": 10.73}}, {"state": "the second arriving gas", "is": "a molecule of NH₃", "lengths_Å": {"N106–H107": 1.01}, "stiff_vibrations_per_cm": [1663, 1665, 3449, 3570, 3574], "bonded_neighbours_Å": {"N106": "H108 1.01, H107 1.01, H109 1.01", "H107": "N106 1.01"}, "bader_charges_e": {"N106": -1.23, "H107": 0.41}, "homo_lumo_gap_eV": {"r²SCAN+rVV10": 6.21, "HSE06-D3(BJ)": 6.75}}, {"state": "the adsorbed complex", "is": "a minimum off the path, the lowest that was found with the gas whole, which may lie at another site", "energy_eV": -1.49, "lengths_Å": {"N106–H105": 1.34, "F104–H105": 1.09, "N106–H107": 1.03, "F104–H98": 1.85, "H107–N57": 2.04}, "stiff_vibrations_per_cm": [1381, 1413, 1507, 1639, 1676, 3234, 3484, 3567], "bonded_neighbours_Å": {"N57": "Si42 1.76, Si52 1.78, Si69 1.79", "H98": "N97 1.02", "F104": "H105 1.09", "H105": "F104 1.09, N106 1.34", "N106": "H109 1.01, H108 1.02, H107 1.03, H105 1.34", "H107": "N106 1.03"}, "bader_charges_e": {"N57": -2.28, "H98": 0.5, "F104": -0.81, "H105": 0.67, "N106": -1.31, "H107": 0.51, "sum over the atoms from the gas": -0.02}, "gap_eV": {"r²SCAN+rVV10": 3.9, "HSE06-D3(BJ)": 4.57}, "dipole_e_Å": 0.34}, {"state": "the path's start", "is": "a minimum", "energy_eV": -1.09, "lengths_Å": {"Si63–F104": 4.61, "N106–H105": 1.49, "N53–H107": 3.62, "F104–H105": 1.01, "N106–H107": 1.02, "Si63–N53": 1.73}}, {"state": "saddle 1", "is": "a saddle", "energy_eV": 0.13, "lengths_Å": {"Si63–F104": 2.14, "N106–H105": 1.08, "N53–H107": 3.04, "F104–H105": 1.47, "N106–H107": 1.06, "Si63–N53": 1.78}, "angles_deg": {"H105–F104–Si63": 104, "N53–Si63–F104": 86, "F104–H105–N106": 166, "H107–N106–H105": 106, "N106–H107–N53": 113, "Si63–N53–H107": 91}, "bonded_neighbours_Å": {"N53": "Si47 1.73, Si63 1.78, Si61 1.81", "Si63": "F103 1.64, F104 2.14, N66 1.76, N53 1.78, N45 1.85", "F104": "Si63 2.14", "H105": "N106 1.08", "N106": "H108 1.01, H109 1.02, H107 1.06, H105 1.08", "H107": "N106 1.06"}, "bader_charges_e": {"N53": -2.28, "Si63": 3.12, "F104": -0.83, "H105": 0.61, "N106": -1.32, "H107": 0.54}, "gap_eV": {"r²SCAN+rVV10": 3.67, "HSE06-D3(BJ)": 4.3}, "dipole_e_Å": 0.54}, {"state": "intermediate 1", "is": "a minimum", "energy_eV": 0.1, "lengths_Å": {"Si63–F104": 1.84, "N106–H105": 1.04, "N53–H107": 2.99, "F104–H105": 1.7, "N106–H107": 1.1, "Si63–N53": 1.81}}, {"state": "intermediate 2", "is": "a minimum", "energy_eV": -0.19, "lengths_Å": {"Si63–F104": 1.67, "N106–H105": 1.01, "N53–H107": 3.44, "F104–H105": 3.24, "N106–H107": 1.03, "Si63–N53": 1.98}}, {"state": "saddle 2", "is": "a saddle", "energy_eV": 0.62, "lengths_Å": {"Si63–F104": 1.59, "N106–H105": 1.01, "N53–H107": 1.51, "F104–H105": 2.19, "N106–H107": 1.2, "Si63–N53": 2.98}, "angles_deg": {"H105–F104–Si63": 144, "N53–Si63–F104": 67, "F104–H105–N106": 92, "H107–N106–H105": 109, "N106–H107–N53": 176, "Si63–N53–H107": 82}, "imaginary_wavenumber_per_cm": 509, "stiff_vibrations_per_cm": [1511, 1580, 1633, 1706, 3429, 3553, 3572], "bonded_neighbours_Å": {"N53": "Si61 1.69, Si47 1.70", "Si63": "F104 1.59, F103 1.63, N66 1.72, N45 1.73", "F104": "Si63 1.59", "H105": "N106 1.01", "N106": "H109 1.01, H105 1.01, H108 1.02, H107 1.20", "H107": "N106 1.20"}, "bader_charges_e": {"N53": -2.15, "Si63": 3.17, "F104": -0.86, "H105": 0.49, "N106": -1.28, "H107": 0.52}, "gap_eV": {"r²SCAN+rVV10": 3.77, "HSE06-D3(BJ)": 4.37}, "dipole_e_Å": 0.54}, {"state": "the path's end", "is": "a minimum", "energy_eV": -1.49, "lengths_Å": {"Si63–F104": 1.59, "N106–H105": 1.02, "N53–H107": 1.02, "F104–H105": 2.43, "N106–H107": 5.77, "Si63–N53": 2.97}, "stiff_vibrations_per_cm": [1649, 1664, 3426, 3485, 3541, 3557], "bonded_neighbours_Å": {"N53": "H107 1.02, Si47 1.73, Si61 1.74", "Si63": "F104 1.59, F103 1.61, N66 1.73, N45 1.75", "F104": "Si63 1.59", "H105": "N106 1.02", "N106": "H108 1.01, H109 1.02, H105 1.02", "H107": "N53 1.02"}, "bader_charges_e": {"N53": -1.95, "Si63": 3.18, "F104": -0.86, "H105": 0.45, "N106": -1.25, "H107": 0.43}, "gap_eV": {"r²SCAN+rVV10": 4.08, "HSE06-D3(BJ)": 4.73}, "dipole_e_Å": 0.21}, {"state": "the surface after the step", "is": "a minimum", "lengths_Å": {"Si63–F104": 1.59, "N53–H107": 1.02, "Si63–N53": 2.97}, "stiff_vibrations_per_cm": [3485], "bonded_neighbours_Å": {"N53": "H107 1.02, Si47 1.73, Si61 1.74", "Si63": "F104 1.59, F103 1.61, N66 1.73, N45 1.75", "F104": "Si63 1.59", "H107": "N53 1.02"}, "bader_charges_e": {"N53": -1.96, "Si63": 3.18, "F104": -0.86, "H107": 0.44}, "gap_eV": {"r²SCAN+rVV10": 4.03, "HSE06-D3(BJ)": 4.72}, "band_edges_from_the_vacuum_eV": {"r²SCAN+rVV10": {"highest_filled": -4.91, "lowest_empty": -0.88}, "HSE06-D3(BJ)": {"highest_filled": -5.54, "lowest_empty": -0.82}}, "dipole_e_Å": 0.2}, {"state": "the leaving gas", "is": "a molecule of NH₃", "lengths_Å": {"N106–H105": 1.01}, "stiff_vibrations_per_cm": [1661, 1662, 3443, 3564, 3565], "bonded_neighbours_Å": {"H105": "N106 1.01", "N106": "H109 1.01, H108 1.01, H105 1.01"}, "bader_charges_e": {"H105": 0.39, "N106": -1.2}, "homo_lumo_gap_eV": {"r²SCAN+rVV10": 6.21, "HSE06-D3(BJ)": 6.76}}]}, "structures": {"about": "Positions in Å of the reacting groups and the atoms that hold them, with the vacuum along +z. The minima and saddles are r²SCAN+rVV10's. The slab is periodic in its plane, so two bonded atoms may be printed a cell apart.", "the path's start": "N45 13.03 5.34 11.29; Si47 10.02 5.75 11.44; N53 10.51 4.12 11.81; Si61 9.43 2.75 12.28; Si63 12.16 4.22 12.32; N66 12.93 2.70 12.56; F103 12.11 4.91 13.79; F104 10.20 3.87 16.47; H105 10.08 4.83 16.17; N106 10.02 6.21 15.58; H107 10.67 6.15 14.80; H108 9.14 6.56 15.23; H109 10.39 6.89 16.24", "saddle 1": "N45 12.98 5.30 11.22; Si47 10.05 5.75 11.44; N53 10.53 4.17 11.96; Si61 9.44 2.76 12.32; Si63 12.19 4.31 12.57; N66 12.97 2.74 12.70; F103 12.66 5.45 13.65; F104 11.36 3.82 14.48; H105 10.72 5.08 14.90; N106 10.05 5.91 15.05; H107 9.55 6.05 14.13; H108 9.35 5.70 15.76; H109 10.53 6.77 15.31", "saddle 2": "N45 13.16 5.39 11.42; Si47 10.01 5.69 11.49; N53 10.20 4.15 12.16; Si61 9.37 2.69 12.34; Si63 13.07 4.50 12.90; N66 13.12 2.79 12.72; F103 14.40 4.87 13.77; F104 12.07 5.10 13.98; H105 10.41 4.62 15.33; N106 9.73 5.00 14.69; H107 9.99 4.62 13.57; H108 8.81 4.65 14.91; H109 9.75 6.02 14.69", "the path's end": "N45 13.12 5.38 11.42; Si47 10.04 5.74 11.45; N53 10.30 4.04 11.63; Si61 9.35 2.73 12.26; Si63 12.94 4.48 12.91; N66 13.07 2.77 12.71; F103 14.15 4.92 13.87; F104 11.72 4.93 13.82; H105 9.88 6.05 14.96; N106 9.42 6.40 15.79; H107 10.95 3.70 10.93; H108 9.72 5.81 16.56; H109 9.82 7.32 15.97"}, "notes_on_the_results": {"doubts": ["The path's start lies 0.40 eV above the adsorbed complex. No path up to it was converged, so a higher saddle may lie there."]}, "run_times": ["r²SCAN+rVV10 relaxation in VASP, with the learned potential PET-MAD choosing the steps (103 atoms): 297 s on 16 vCPUs (AMD EPYC).", "r²SCAN+rVV10 single point in VASP, after a rough start in RPBE, 23 runs (103 to 109 atoms): 161 to 506 s each on 32 vCPUs (AMD EPYC, Intel Xeon).", "search for the lowest product with the learned potential PET-MAD and D3(BJ), 2 runs (105 to 109 atoms): 455 to 641 s each on 16 vCPUs (AMD EPYC, Intel Xeon).", "search for the step's paths with the learned potential PET-MAD and D3(BJ) (109 atoms): 5,691 s on 16 vCPUs (AMD EPYC).", "starts for a second search with the learned potential PET-MAD and D3(BJ) (109 atoms): 494 s on 8 vCPUs (AMD EPYC).", "searches for saddles and their ends with a learned potential, and not DFT (109 atoms): 86 s on one shared H100.", "single points on a second search's paths with the learned potential PET-MAD and D3(BJ) (109 atoms): 192 s on 4 vCPUs (AMD EPYC).", "r²SCAN+rVV10 relaxation in VASP, with the learned potential PET-MAD choosing the steps, 16 runs (103 to 109 atoms): 175 to 444 s each on 32 vCPUs (AMD EPYC, Intel Xeon).", "r²SCAN+rVV10 relaxation of a molecule in VASP, with the learned potential PET-MAD choosing the steps, 4 runs (2 to 4 atoms): 79 to 112 s each on 8 vCPUs (AMD EPYC, Intel Xeon).", "r²SCAN+rVV10 single point of a molecule in VASP, after a rough start in RPBE, 4 runs (2 to 4 atoms): 94 to 102 s each on 8 vCPUs (AMD EPYC).", "r²SCAN+rVV10 search for saddles and their ends in VASP, with the learned potential PET-MAD choosing the steps (109 atoms): 5,284 s on 32 vCPUs (AMD EPYC).", "first guesses at the step's saddles with the learned potential PET-MAD and D3(BJ) (105 atoms): 252 s on 16 vCPUs (Intel Xeon).", "relaxations with a learned potential, and not DFT (105 atoms): 52 s on one shared H100.", "checks of the proposed structures with the learned potential PET-MAD and D3(BJ) (105 atoms): 26 s on 8 vCPUs (AMD EPYC).", "rev-vdW-DF2 single point of a molecule in VASP, after a rough start in RPBE, 3 runs (2 to 4 atoms): 27 to 34 s each on 8 vCPUs (AMD EPYC).", "RPBE single point of a molecule in VASP, after a rough start in RPBE, 3 runs (2 to 4 atoms): 16 to 21 s each on 8 vCPUs (AMD EPYC).", "HSE06-D3(BJ) single point of a molecule in VASP, after a rough start in RPBE, 3 runs (2 to 4 atoms): 26 to 30 s each on 8 vCPUs (AMD EPYC).", "rev-vdW-DF2 single point in VASP, after a rough start in RPBE, 6 runs (103 to 109 atoms): 89 to 210 s each on 16 vCPUs (AMD EPYC, Intel Xeon).", "RPBE single point in VASP, after a rough start in RPBE, 6 runs (103 to 109 atoms): 76 to 189 s each on 16 vCPUs (AMD EPYC, Intel Xeon).", "HSE06-D3(BJ) single point in VASP, after a rough start in RPBE, 6 runs (103 to 109 atoms): 203 to 613 s each on 32 vCPUs (AMD EPYC, Intel Xeon).", "r²SCAN+rVV10 force constants by finite differences in VASP, 6 runs (103 to 109 atoms): 2,366 to 5,393 s each on 32 vCPUs (AMD EPYC).", "r²SCAN+rVV10 force constants by finite differences in VASP, 3 runs (2 to 4 atoms): 263 to 481 s each on 8 vCPUs (AMD EPYC).", "search for adsorbed complexes with the learned potential PET-MAD and D3(BJ), 3 runs (109 atoms): 591 to 1,207 s each on 16 vCPUs (AMD EPYC, Intel Xeon)."]}